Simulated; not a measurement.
{"formula": "Mg8Zn2Ga", "space_group": "C2/m", "property": "relaxed structure and formation energy", "method": {"name": "r²SCAN", "program": "dft", "known_error": "On alloys and other crystals with few anions or none in our tests, it missed measured formation enthalpies by 0.05 eV per atom and volumes by 1.5% on average. Its competing phases and elements may have used any of our builds. Put on one zero, their energies agreed within 0.13 meV per atom in nine of ten, but about one magnetic run in fifty ended in another state."}, "notes": ["A learned potential took the relaxation's first steps, and DFT finished it. No distortion of lower symmetry was looked for, except any that an order of spins or orbitals brings, so the crystal may be unstable against one.", "The hull is built from a list of measured and predicted phases of these elements, in the same method. Most of those were relaxed by a learned potential and then loosely by DFT, which in a few left the potential's cell as it was.", "The states at the Fermi level are averaged over about 0.1 eV.", "A label such as Mg1 counts that element's sites, in the structure's order.", "The formation energy is relative to hcp Mg, hcp Zn and α-Ga.", "Our list of phases has no other structure of this formula, so none was compared."], "structure": {"cell": {"a": 15.488, "b": 4.575, "c": 6.766, "beta": 113.35}, "sites": [["Mg", "4i", 0.1005, 0, 0.4512], ["Mg", "4i", 0.1704, 0, 0.9344], ["Mg", "4i", 0.3137, 0, 0.7316], ["Mg", "4i", 0.4757, 0, 0.2316], ["Zn", "4i", 0.3171, 0, 0.3267], ["Ga", "2a", 0, 0, 0]], "relaxed_in": "r²SCAN", "before_relaxation": {"source": "a calculated one from the Alexandria database", "space_group": "C2/m", "cell": {"a": 15.619, "b": 4.573, "c": 6.862, "beta": 112.64}, "sites": [["Mg", "4i", 0.0996, 0, 0.4538], ["Mg", "4i", 0.1705, 0, 0.9334], ["Mg", "4i", 0.3162, 0, 0.7351], ["Mg", "4i", 0.4748, 0, 0.2329], ["Zn", "4i", 0.3147, 0, 0.3247], ["Ga", "2a", 0, 0, 0]]}}, "values": {"formation_energy_eV_per_atom": -0.057, "energy_above_hull_meV_per_atom": 33, "cohesive_energy_eV_per_atom": 1.83, "band_gap_eV": 0.0, "states_at_fermi_level_per_eV_per_atom": 0.32, "unenhanced_sommerfeld_coefficient_mJ_per_K2_per_mol_of_atoms": 0.75, "density_g_per_cm3": 2.98, "volume_Å3_per_atom": 20.01, "magnetic_order": "none", "dimensions_of_bonding": 3, "is_polar": false, "nearest_neighbours_Å": {"Mg–Zn": 2.73, "Mg–Ga": 2.82}, "neighbours": {"Mg1": "2 Zn at 2.76 Å, 1 Ga at 2.82 Å and 7 Mg at 2.98 to 3.43 Å", "Mg2": "3 Zn (1 at 2.73 and 2 at 2.94 Å), 1 Ga at 2.84 Å and 8 Mg at 3.01 to 3.22 Å [distorted cuboctahedron]", "Mg3": "3 Zn (1 at 2.76 and 2 at 2.98 Å) and 8 Mg at 3.04 to 3.32 Å", "Mg4": "2 Zn at 2.77 and 3.41 Å, 2 Ga at 2.88 Å and 8 Mg at 2.98 to 3.50 Å", "Zn": "10 Mg (9 at 2.73 to 2.98 and 1 at 3.41 Å)", "Ga": "8 Mg (2 at 2.82, 2 at 2.84 and 4 at 2.88 Å) [distorted cube]"}, "lowest_mixture_of_other_formulas": [{"formula": "Mg", "share_of_atoms": 0.409}, {"formula": "Mg5Ga2", "space_group": "Ibam", "share_of_atoms": 0.318, "formation_energy_eV_per_atom": -0.142, "structure_is_from": "the Materials Project"}, {"formula": "MgZn2", "space_group": "P6_3/mmc", "share_of_atoms": 0.273, "formation_energy_eV_per_atom": -0.165, "structure_is_from": "the Materials Project"}], "energy_above_that_mixture_meV_per_atom": 33}, "notes_on_the_results": {"notes": ["The relaxed crystal is itself among the listed phases, one from Alexandria.", "No moments survive from a start with parallel spins."]}, "run_times": {"relaxation_and_ground_state": ["The learned potential PET-MAD, first guess at the structure, which DFT may not use (11 atoms): 13 s on 4 vCPUs (Intel Xeon).", "r²SCAN single point, 2 runs (11 atoms): 10 s (144 k-points, light settings) and 14 s (48 k-points, spin-polarised) on 4 vCPUs (AMD EPYC).", "r²SCAN single point, 2 runs (11 atoms): 7 s (144 k-points, spin-polarised, light settings) and 10 s (432 k-points) on 16 vCPUs (AMD EPYC).", "r²SCAN relaxation, 2 runs (11 atoms, 5 steps): 12 s (200 k-points) and 17 s (432 k-points) on 16 vCPUs (AMD EPYC).", "r²SCAN single point with band energies (11 atoms, 192 k-points, bands at 278 k-points): 10 s on 16 vCPUs (AMD EPYC).", "Together these used 17 vCPU-minutes."]}}